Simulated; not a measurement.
{"formula": "Rb2MnSiTe4", "space_group": "I-42m", "property": "Bader charges", "method": {"name": "r²SCAN+rVV10, with Bader's analysis of the density", "program": "our DFT code", "known_error": "In our tests on over 100 crystals, our DFT code's and VASP's mean charges of an element differed by 0.01 e in the median, and by about 0.3 e at most, in perchlorates, where our DFT code's match a calculation with all the electrons."}, "notes": ["A Bader charge is not an oxidation state: in a salt it's usually smaller, and in an alloy it also counts how the atoms share the space.", "Our own script averages the atoms' charges, and gives any maximum of the density on a bond between two like atoms of a non-metal or metalloid to those atoms.", "The values leave out spin–orbit coupling.", "The remaining notes are on the crystal's structure and ground state.", "Without a U, the gap in r²SCAN+rVV10 of a compound with moments on an open d shell can be several times too narrow.", "With spin–orbit coupling a gap in r²SCAN+rVV10 is usually too narrow, so it needn't be nearer the real one than the gap without.", "r²SCAN+rVV10 can choose the wrong magnetic order, or give one to a crystal that really has none."], "structure": {"cell": {"a": 8.75, "c": 7.066}, "sites": [["Rb", "4c", 0, 0.5, 0], ["Mn", "2a", 0, 0, 0], ["Si", "2b", 0, 0, 0.5], ["Te", "8i", 0.1599, 0.1599, 0.2741]], "relaxed_in": "r²SCAN+rVV10", "starting_structure": "a calculated one from the Alexandria database"}, "values": {"mean_charges_e": {"Rb": 0.78, "Mn": 0.97, "Si": 0.86, "Te": -0.84}, "mean_basin_volumes_Å3": {"Rb": 26.9, "Mn": 17.4, "Si": 16.3, "Te": 45.8}}, "ground_state": {"method": "r²SCAN+rVV10", "program": "our DFT code", "energy_above_hull_meV_per_atom": 2, "magnetic_order": "antiferromagnetic"}, "run_times": {"this_property": ["Our DFT code, r²SCAN+rVV10 single point with Bader charges (16 atoms, 108 k-points, spin-polarised): 1.9 min on 16 vCPUs (Intel Xeon)."]}}